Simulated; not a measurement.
{"formula": "NiScGaO4", "space_group": "Imma", "property": "dielectric response", "method": {"name": "r²SCAN+U (U = 2.4 eV on Ni) finite displacements for the vibrations and the Born charges, by forces and Berry phases, and HSE06 perturbation theory for the electronic permittivity, at 0 K, in its magnetic order", "program": "dft", "known_error": "In our tests of this method on magnetic insulators in which HSE06 gave a value, most of them with a U, the electronic permittivity was typically 5% from the measured one (12 crystals, whose mean errors reached 10%), and the static one typically 7% (15, many measured at room temperature, whose mean errors reached 21%)."}, "notes": ["Perturbation theory here doesn't take r²SCAN with spin, so the electronic permittivity is HSE06's, on the same structure.", "The indices and the reflectance, at normal incidence, hold well below the gap and above the vibrations, and the polarisability is by Clausius and Mossotti's relation. A single permittivity is a mean over directions, and the single index and the reflectance follow from the mean electronic permittivity. The principal indices are listed lowest first, and the birefringence is their spread.", "Tensors have x along a and y in the plane of a and b, and a Born tensor is that of the atom at its site's listed position, with a row for each direction of the field. An element's sites are numbered in the structure's order.", "The listed frequencies are harmonic, at Γ and transverse, with each degenerate set given once. Stability away from Γ wasn't calculated.", "The remaining notes are on the crystal's structure and ground state.", "In our tests on oxides of divalent Mn or Ni, the gap in r²SCAN with a U was mostly too narrow, by up to 1.8 eV.", "r²SCAN+U can choose the wrong magnetic order, or give one to a crystal that really has none."], "values": {"static_permittivity": 11.4, "electronic_permittivity": 3.99, "ionic_permittivity": 7.42, "refractive_index": 2.0, "principal_refractive_indices": [1.978, 1.998, 2.016], "birefringence": 0.038, "reflectance_below_the_gap": 0.111, "electronic_polarisability_Å3_per_formula_unit": 9.02, "static_permittivity_tensor": [[10.8, 0, 0], [0, 12.0, 0], [0, 0, 11.4]], "electronic_permittivity_tensor": [[3.91, 0, 0], [0, 4.06, 0], [0, 0, 3.99]], "born_charges_e": [{"site": "Ni", "mean": 1.89, "tensor": [[1.93, 0, 0.08], [0, 1.98, 0], [0.09, 0, 1.75]]}, {"site": "Sc", "mean": 3.83, "tensor": [[3.46, 0, 0], [0, 4.05, 0.17], [0, 0.19, 3.98]]}, {"site": "Ga", "mean": 3.16, "tensor": [[3.22, 0, 0], [0, 3.12, 0], [0, 0, 3.15]]}, {"site": "O1", "mean": -2.15, "tensor": [[-1.74, 0, 0], [0, -2.34, 0.41], [0, 0.26, -2.36]]}, {"site": "O2", "mean": -2.29, "tensor": [[-2.57, 0, 0.3], [0, -2.23, 0], [0.46, 0, -2.08]]}], "infrared_active_frequencies_cm-1": [145, 156, 181, 186, 198, 233, 316, 340, 351, 357, 366, 386, 406, 410, 445, 470, 561, 568, 574, 681], "permittivity_that_each_adds": [0.03, 0.15, 0.23, 0.01, 0.06, 0.18, 0.4, 0.13, 0.0, 1.34, 1.49, 1.95, 0.06, 0.03, 0.14, 0.02, 0.43, 0.23, 0.52, 0.0], "other_optical_frequencies_cm-1": [148, 191, 199, 214, 227, 310, 327, 348, 365, 383, 397, 474, 476, 487, 495, 590, 597, 618, 719], "highest_polar_longitudinal_frequency_cm-1": 733}, "structure": {"cell": {"a": 5.93, "b": 6.087, "c": 8.394}, "sites": [["Ni", "4c", 0.25, 0.25, 0.25], ["Sc", "4a", 0, 0, 0], ["Ga", "4e", 0, 0.25, 0.6269], ["O", "8h", 0, 0.0063, 0.2493], ["O", "8i", 0.2421, 0.25, 0.0017]], "relaxed_in": "r²SCAN+U (U = 2.4 eV on Ni)", "starting_structure": "a calculated one from the Alexandria database"}, "ground_state": {"method": "r²SCAN+U", "program": "dft", "energy_above_hull_meV_per_atom": 29, "magnetic_order": "antiferromagnetic"}, "notes_on_the_results": {"notes": ["Of the 7.42 that the ions add to the mean permittivity, 1.95 comes from the vibration at 386 cm⁻¹ (kinetic energy 63% O and 28% Sc), 1.49 from that at 366 cm⁻¹ (58% O, 30% Sc and 11% Ni) and 1.34 from that at 357 cm⁻¹ (72% O and 25% Ni). The lowest vibration that adds 0.1 or more is at 156 cm⁻¹ (68% Ni and 18% Sc), and adds 0.15. The polar vibrations' mean frequency, weighted by what each adds and taken over inverse squares, is 341 cm⁻¹.", "The lowest optical vibration's kinetic energy is 56% Sc and 25% Ni, and the highest one's 100% O.", "The structure's symmetry forbids piezoelectricity.", "For comparison, the crystal was relaxed again and calculated wholly in PBEsol, with a U of 6.2 eV on Ni. Its volume there is 0.3% smaller. Its gap on the k-mesh is then 2.47 eV. That gives a mean electronic permittivity of 4.59 and a static one of 12.6, with the lowest vibration at 139 cm⁻¹. That relaxation, and any run in PBEsol with phonons or Berry phases, count in this record's times, but not in its values."]}, "run_times": {"this_property": ["r²SCAN+U finite-difference Γ-point phonons with their ground state (28 atoms, 72 k-points, spin-polarised): 13 min on 16 vCPUs (Intel Xeon).", "r²SCAN+U single point with Berry-phase polarisation, 16 runs (28 atoms, 100 k-points, spin-polarised): 31 s to 1.7 min each on 16 vCPUs (Intel Xeon), summing to 19 min.", "HSE06 single point (28 atoms, 3×3×3 k-mesh, spin-polarised): 94 s on 16 vCPUs (Intel Xeon).", "HSE06 DFPT permittivity and Born charges with their ground state (28 atoms, 3×3×3 k-mesh, further k-points of its own for the field's response, spin-polarised): 11 min on 32 vCPUs (Intel Xeon).", "PBEsol+U single point (28 atoms, 36 k-points, spin-polarised): 16 s on 4 vCPUs (AMD EPYC).", "PBEsol+U single point (28 atoms, 144 k-points, spin-polarised): 16 s on 16 vCPUs (AMD EPYC).", "PBEsol+U relaxation (28 atoms, 36 k-points, spin-polarised, 5 steps): 12 s on 16 vCPUs (AMD EPYC).", "PBEsol+U single point with band energies, 2 runs (28 atoms, 144 k-points, spin-polarised): 20 s (bands at 8 k-points) and 30 s (bands at 72 k-points) on 16 vCPUs (AMD EPYC).", "PBEsol+U DFPT Γ-point phonons, permittivity and Born charges with their ground state (28 atoms, 72 k-points, further k-points of its own for the field's response, spin-polarised): 7.0 min on 16 vCPUs (Intel Xeon).", "Together these used 17 vCPU-hours."]}}